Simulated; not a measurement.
{"formula": "Th3Au2Si4", "space_group": "C2/m", "property": "relaxed structure and formation energy", "method": {"name": "r²SCAN", "program": "our DFT code", "known_error": "On alloys and other crystals with few anions or none in our tests, it missed measured formation enthalpies by 0.05 eV per atom and volumes by 1.5% on average. Its competing phases and elements may have used any of our builds. Put on one zero, their energies agreed within 0.13 meV per atom in nine of ten, but about one magnetic run in fifty ended in another state."}, "notes": ["A learned potential took the relaxation's first steps, and DFT finished it. No distortion of lower symmetry was looked for, except any that an order of spins or orbitals brings, so the crystal may be unstable against one.", "The values with spin–orbit coupling rest on a further run, with no atom moved. All the others leave it out. In our tests on ThN and ThTe, the coupling raised the formation energy by 0.01 eV per atom in our DFT code, but by 0.06 and 0.03 in VASP.", "The hull is built from a list of measured and predicted phases of these elements, in the same method. Most of those were relaxed by a learned potential and then loosely by DFT, which in a few left the potential's cell as it was.", "In our tests the cohesive energies of 22 transition metals missed by 0.4 eV per atom on average, and a compound carries its elements' errors in proportion.", "In our tests the cohesive energies of Th to Cm missed by up to 1 eV per atom.", "The states at the Fermi level are averaged over about 0.1 eV.", "A label such as Th1 counts that element's sites, in the structure's order.", "The formation energy is relative to fcc Th, fcc Au and diamond Si.", "Our list of phases has no other structure of this formula, so none was compared.", "Thorium has no stable isotope, so this crystal is radioactive."], "structure": {"cell": {"a": 11.147, "b": 4.235, "c": 8.363, "beta": 99.73}, "sites": [["Th", "2a", 0, 0, 0], ["Th", "4i", 0.3347, 0, 0.3253], ["Au", "4i", 0.3873, 0, 0.7197], ["Si", "4i", 0.0605, 0, 0.398], ["Si", "4i", 0.2768, 0, 0.949]], "relaxed_in": "r²SCAN", "before_relaxation": {"source": "a calculated one from the Alexandria database", "space_group": "C2/m", "cell": {"a": 11.126, "b": 4.256, "c": 8.386, "beta": 100.62}, "sites": [["Th", "2a", 0, 0, 0], ["Th", "4i", 0.3355, 0, 0.3253], ["Au", "4i", 0.3866, 0, 0.7203], ["Si", "4i", 0.0612, 0, 0.3993], ["Si", "4i", 0.2761, 0, 0.9494]]}}, "values": {"formation_energy_eV_per_atom": -0.836, "energy_above_hull_meV_per_atom": 0, "cohesive_energy_eV_per_atom": 5.65, "band_gap_eV": 0.0, "states_at_fermi_level_per_eV_per_atom": 0.26, "unenhanced_sommerfeld_coefficient_mJ_per_K2_per_mol_of_atoms": 0.62, "density_g_per_cm3": 10.26, "volume_Å3_per_atom": 21.61, "magnetic_order": "none", "formation_energy_with_spin_orbit_eV_per_atom": -0.863, "band_gap_with_spin_orbit_eV": 0.0, "states_at_fermi_level_with_spin_orbit_per_eV_per_atom": 0.27, "dimensions_of_bonding": 3, "is_polar": false, "nearest_neighbours_Å": {"Si–Si": 2.35, "Au–Si": 2.45, "Th–Si": 3.1}, "neighbours": {"Th1": "8 Si (2 at 3.19, 4 at 3.24 and 2 at 3.28 Å) and 4 Au at 3.25 Å", "Th2": "8 Si at 3.10 to 3.27 Å and 4 Au (1 at 3.18, 2 at 3.23 and 1 at 3.25 Å)", "Au": "3 Si at 2.45 Å and 6 Th (1 at 3.18, 2 at 3.23 and 3 at 3.25 Å)", "Si1": "1 Si at 2.35 Å, 2 Au at 2.45 Å and 6 Th at 3.21 to 3.28 Å", "Si2": "2 Si at 2.40 Å, 1 Au at 2.45 Å and 6 Th at 3.10 to 3.24 Å"}, "lowest_mixture_of_other_formulas": [{"formula": "Th2AuSi3", "space_group": "P-6m2", "share_of_atoms": 0.667, "formation_energy_eV_per_atom": -0.803, "structure_is_by_analogy": true}, {"formula": "ThAuSi", "space_group": "P-6m2", "share_of_atoms": 0.333, "formation_energy_eV_per_atom": -0.848, "structure_is_from": "the Materials Project"}], "energy_above_that_mixture_meV_per_atom": -18}, "notes_on_the_results": {"notes": ["The relaxed crystal is itself among the listed phases, one from Alexandria.", "No lower state came from starting with parallel spins.", "It has no gap, as the valence and conduction bands overlap, by at least 0.59 eV.", "With spin–orbit coupling it has no gap, as the valence and conduction bands overlap by at least 0.45 eV. Without it there is none, as they overlap by at least 0.59 eV. The two overlaps come from different k-points, so a change in them needn't all be the coupling's."]}, "run_times": {"relaxation_and_ground_state": ["The learned potential PET-MAD, first guess at the structure, which DFT may not use (9 atoms): 13 s on 4 vCPUs (AMD EPYC).", "Our DFT code, r²SCAN single point, 2 runs (9 atoms): 11 s (200 k-points, light settings) and 15 s (48 k-points, spin-polarised) on 4 vCPUs (Intel Xeon).", "Our DFT code, r²SCAN single point, 3 runs (9 atoms): from 7 s (200 k-points, spin-polarised, light settings) to 14 s (480 k-points) on 16 vCPUs (Intel Xeon), summing to 33 s.", "Our DFT code, r²SCAN relaxation, 3 runs (9 atoms): from 14 s (98 k-points, 6 steps) to 28 s (480 k-points, 5 steps) on 16 vCPUs (Intel Xeon), summing to 58 s.", "Our DFT code, r²SCAN single point with band energies, 2 runs (9 atoms, 240 k-points): 29 s (bands at 347 k-points) and 33 s (bands at 1,086 k-points) on 16 vCPUs (Intel Xeon).", "Our DFT code, r²SCAN single point with band energies, 2 runs (9 atoms, 240 k-points): 23 s (bands at 23 k-points) and 26 s (bands at 30 k-points) on 4 vCPUs (Intel Xeon).", "Our DFT code, r²SCAN single point with density of states (9 atoms, 98 k-points, 784-point k-mesh for the density of states): 9 s on 16 vCPUs (AMD EPYC).", "Our DFT code, r²SCAN+SOC single point with density of states (9 atoms, 98 k-points, 784-point k-mesh for the density of states): 62 s on 16 vCPUs (Intel Xeon).", "Our DFT code, r²SCAN+SOC single point with band energies (9 atoms, 98 k-points, bands at 13 k-points): 13 s on 16 vCPUs (Intel Xeon).", "Together these used 69 vCPU-minutes."]}}